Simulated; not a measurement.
{"formula": "Mn5SiP2", "space_group": "Immm", "property": "a calculation that gave no result", "of": {"calculation": "magnetocrystalline anisotropy", "settings": {"functional": "r2SCAN", "self-consistent": false}}, "method": {"name": "magnetocrystalline anisotropy, for the crystal as relaxed in r²SCAN", "program": "dft"}, "notes": ["The remaining notes are on the crystal's structure and ground state.", "A non-collinear magnetic order, of which none was calculated, may be lower.", "r²SCAN can give a metal moments that are too large, or that the real one lacks, and can choose the wrong order.", "r²SCAN's large moments on Mn made several metals' volumes over 5% too large in our tests."], "caution": "The crystal's structure or ground state is in some doubt; see the notes after the results.", "structure": {"cell": {"a": 3.441, "b": 5.571, "c": 11.343}, "sites": [["Mn", "2a", 0, 0, 0], ["Mn", "8l", 0, 0.2408, 0.3729], ["Si", "2d", 0.5, 0, 0.5], ["P", "4i", 0, 0, 0.2041]], "relaxed_in": "r²SCAN", "starting_structure": "a calculated one from the Alexandria database"}, "ground_state": {"method": "r²SCAN", "program": "dft", "energy_above_hull_meV_per_atom": 104, "magnetic_order": "ferrimagnetic", "kind_of_order_is_decided_in_this_method": false}, "notes_on_the_results": {"notes": ["The anisotropy is not settled, since the spins' response to spin–orbit coupling comes out unstable. An unstable response may be the method's fault, or the calculated collinear order may be no minimum.", "The remaining notes are on the crystal's structure and ground state.", "The magnetic order is undecided, since the runs disagree on how the lowest states rank.", "In its magnetic order, a distortion strains the crystal by up to 0.2% and shifts atoms by up to 0.03 Å, which is averaged out in the structure that is given."]}, "run_times": {"this_calculation": ["r²SCAN single point with force-theorem magnetic anisotropy, stopped by an error, 3 runs (8 atoms, 384 k-points, spin-polarised): 45 to 73 s each on 16 vCPUs (AMD EPYC), summing to 2.7 min."]}}